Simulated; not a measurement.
{"formula": "Tl2UPuBr8", "space_group": "P2/m", "property": "band gap", "method": {"name": "HSE06, without phonons or spin–orbit coupling", "program": "dft", "known_error": "We have no test on such magnets, and in our tests on four magnetic dioxides of actinides HSE06 missed the measured gap by 0.3 eV on average."}, "notes": ["Spin–orbit coupling, which is left out, may narrow this gap.", "In our tests on 202 insulators with thallium, it took 0.15 eV off the gap in the median, and up to 1.0.", "Coordinates of k are in the reciprocal axes of the conventional cell.", "The remaining notes are on the crystal's structure and ground state.", "A partly filled 5f shell has several states in r²SCAN, and a calculation can end in one that is up to 0.1 eV per atom above the lowest, with another gap and another ranking of the magnetic orders.", "The ground state's moments on uranium and plutonium are the spins alone, without the orbital moments that spin–orbit coupling brings. The real moments on uranium and plutonium, and their order, may be quite different, or they may vanish.", "r²SCAN puts the filled 5f levels of plutonium too high and the empty ones too low, so the real gap may be much wider than r²SCAN's, as it was by 1.5 to 2 eV in our tests of three dioxides.", "r²SCAN+U can choose the wrong magnetic order, or give one to a crystal that really has none."], "caution": "The crystal's structure or ground state is in some doubt; see the notes after the results.", "values": {"band_gap_eV": 1.67, "gap_type": "direct", "valence_top_at": "Γ", "conduction_bottom_at": "Γ", "least_direct_gap_eV": 1.67, "band_gap_with_spin_orbit_eV": null, "sizes_of_the_largest_moments_within_atomic_spheres_μB": {"Pu": 4.79, "U": 2.76}}, "structure": {"cell": {"a": 6.892, "b": 8.956, "c": 7.739, "beta": 91.34}, "sites": [["Tl", "2i", 0, 0.2514, 0], ["U", "1g", 0.5, 0, 0.5], ["Pu", "1h", 0.5, 0.5, 0.5], ["Br", "2m", 0.2795, 0, 0.1811], ["Br", "2n", 0.2787, 0.5, 0.189], ["Br", "4o", 0.2647, 0.2516, 0.631]], "relaxed_in": "r²SCAN+U (U = 1 eV on uranium)", "starting_structure": "a calculated one from the Alexandria database"}, "ground_state": {"method": "r²SCAN+U", "program": "dft", "energy_above_hull_meV_per_atom": 77, "band_gap_eV": 0.41, "band_gap_with_spin_orbit_eV": 0.39, "magnetic_order": "ferromagnetic", "kind_of_order_is_decided_in_this_method": false}, "notes_on_the_results": {"notes": ["Both edges belong to the majority spin.", "The conduction bands are as low at the zone-boundary point k = (0.5, 0, −0.5), to within 0.01 eV.", "HSE06 with spin–orbit coupling isn't set up here for magnets. The change that the coupling makes in r²SCAN+U would leave a gap of 1.66 eV, but what it does to this partly filled shell there needn't hold in HSE06.", "The remaining notes are on the crystal's structure and ground state.", "The magnetic order is undecided, since the lowest states are too close to rank with confidence."]}, "run_times": {"this_property": ["HSE06 single point with band energies, 2 runs (12 atoms, 16 k-points, bands at 8 k-points, spin-polarised): 21 to 31 min each on 16 vCPUs (Intel Xeon).", "PBEsol+U single point, 2 runs (12 atoms, 8 k-points, spin-polarised): 38 s to 4.8 min each on 4 vCPUs (Intel Xeon).", "PBEsol+U search for the lowest filling of the orbitals (12 atoms, 8 k-points, spin-polarised, light settings): 7.8 min on 4 vCPUs (Intel Xeon).", "Together these used 15 vCPU-hours."]}}